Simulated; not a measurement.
{"formula": "La5Mg4Zn", "space_group": "P4/mmm", "property": "relaxed structure and formation energy", "method": {"name": "r²SCAN", "program": "dft", "known_error": "On alloys and other crystals with few anions or none in our tests, it missed measured formation enthalpies by 0.05 eV per atom and volumes by 1.5% on average. Its competing phases and elements may have used any of our builds. Put on one zero, their energies agreed within 0.13 meV per atom in nine of ten, but about one magnetic run in fifty ended in another state."}, "notes": ["A learned potential took the relaxation's first steps, and DFT finished it. No distortion of lower symmetry was looked for, except any that an order of spins or orbitals brings, so the crystal may be unstable against one.", "The hull is built from a list of measured and predicted phases of these elements, in the same method. Most of those were relaxed by a learned potential and then loosely by DFT, which in a few left the potential's cell as it was.", "The states at the Fermi level are averaged over about 0.1 eV.", "A label such as La1 counts that element's sites, in the structure's order.", "The formation energy is relative to double hcp La, hcp Mg and hcp Zn.", "Our list of phases has no other structure of this formula, so none was compared."], "caution": "Some of these results are doubtful; see the notes after them.", "structure": {"cell": {"a": 3.909, "c": 19.944}, "sites": [["La", "1a", 0, 0, 0], ["La", "2g", 0, 0, 0.2039], ["La", "2g", 0, 0, 0.4146], ["Mg", "2h", 0.5, 0.5, 0.102], ["Mg", "2h", 0.5, 0.5, 0.3069], ["Zn", "1d", 0.5, 0.5, 0.5]], "relaxed_in": "r²SCAN", "before_relaxation": {"source": "a calculated one from the Alexandria database", "space_group": "P4/mmm", "cell": {"a": 3.911, "c": 19.711}, "sites": [["La", "1a", 0, 0, 0], ["La", "2g", 0, 0, 0.2037], ["La", "2g", 0, 0, 0.4122], ["Mg", "2h", 0.5, 0.5, 0.1021], ["Mg", "2h", 0.5, 0.5, 0.3059], ["Zn", "1d", 0.5, 0.5, 0.5]]}}, "values": {"formation_energy_eV_per_atom": -0.165, "energy_above_hull_meV_per_atom": 2, "cohesive_energy_eV_per_atom": 2.96, "band_gap_eV": 0.0, "states_at_fermi_level_per_eV_per_atom": 0.87, "unenhanced_sommerfeld_coefficient_mJ_per_K2_per_mol_of_atoms": 2.04, "density_g_per_cm3": 4.67, "volume_Å3_per_atom": 30.48, "magnetic_order": "ferrimagnetic", "kind_of_order_is_decided_in_this_method": false, "net_moment_μB_per_formula_unit": 0.0, "dimensions_of_bonding": 3, "is_polar": false, "nearest_neighbours_Å": {"La–Zn": 3.25, "La–Mg": 3.43}, "neighbours": {"La1": "8 Mg at 3.43 Å and 4 La at 3.91 Å", "La2": "8 Mg (4 at 3.43 and 4 at 3.44 Å) and 4 La at 3.91 Å", "La3": "4 Zn at 3.25 Å, 5 La (1 at 3.41 and 4 at 3.91 Å) and 4 Mg at 3.50 Å", "Mg1": "8 La at 3.43 Å", "Mg2": "8 La (4 at 3.44 and 4 at 3.50 Å)", "Zn": "8 La at 3.25 Å [cube]"}, "shortest_distances_of_other_pairs_Å": {"Mg–Zn": 3.85, "Mg–Mg": 3.91, "Zn–Zn": 3.91}, "lowest_mixture_of_other_formulas": [{"formula": "LaMg", "space_group": "Pm-3m", "share_of_atoms": 0.4, "formation_energy_eV_per_atom": -0.125, "structure_is_from": "the Materials Project"}, {"formula": "LaMg2", "space_group": "Fd-3m", "share_of_atoms": 0.3, "formation_energy_eV_per_atom": -0.15, "structure_is_from": "the Materials Project"}, {"formula": "La2Zn", "space_group": "I4/mmm", "share_of_atoms": 0.3, "formation_energy_eV_per_atom": -0.242, "structure_is_by_analogy": true}], "energy_above_that_mixture_meV_per_atom": 2}, "notes_on_the_results": {"notes": ["The relaxed crystal is itself among the listed phases, one from Alexandria.", "The magnetic order is undecided, since the lowest states are too close to rank with confidence. DFT often gives a metal weak moments that the real one lacks, so this one's may not be real."]}, "run_times": {"relaxation_and_ground_state": ["The learned potential PET-MAD, first guess at the structure, which DFT may not use (10 atoms): 8 s on 4 vCPUs (Intel Xeon).", "r²SCAN single point, 9 runs: from 13 s (10 atoms, 100 k-points, light settings) to 82 s (10 atoms, 100 k-points, spin-polarised, light settings) on 4 vCPUs (AMD EPYC), summing to 4.6 min.", "r²SCAN single point, 4 runs (spin-polarised): from 12 s (20 atoms, 81 k-points, light settings) to 21 s (20 atoms, 64 k-points, light settings) on 16 vCPUs (AMD EPYC), summing to 64 s.", "r²SCAN relaxation (10 atoms, 128 k-points, spin-polarised, 5 steps): 30 s on 16 vCPUs (AMD EPYC).", "r²SCAN single point with band energies (10 atoms, 324 k-points, bands at 96 k-points, spin-polarised): 29 s on 16 vCPUs (AMD EPYC).", "Together these used 52 vCPU-minutes."]}}